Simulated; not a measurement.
{"formula": "C16H18BrNO4", "space_group": "P2_1", "property": "electric field gradients and quadrupole couplings", "method": {"name": "r²SCAN+rVV10", "program": "dft", "known_error": "In our tests on 74 crystals, 83 quadrupole couplings of various elements lay typically 10% from the measured ones, and within 25% four times in five, though small ones can be far off."}, "notes": ["The gradients are for atoms at rest. Vzz is the tensor's principal value of largest size. A coupling is the size of eQVzz/h, for the isotope's tabulated quadrupole moment Q (Stone, IAEA, INDC(NDS)-0833, 2021). A site's number counts its element's sites in the structure's order.", "Our tests had no ²H, and no ¹⁴N in a molecule. Where water or a CH₃, NH₃ or NH₄ group turns, a measured coupling is an average, and can be far smaller.", "The remaining notes are on the crystal's structure and ground state.", "In a crystal of molecules, the gap in r²SCAN+rVV10 was typically 35 to 45% narrower than by G₀W₀ in our tests."], "caution": "Some of these results are doubtful; see the notes after them.", "values": {"sites": {"C1": {"Vzz_1e21_V_per_m2": -0.84, "asymmetry": 0.43}, "C2": {"Vzz_1e21_V_per_m2": 2.67, "asymmetry": 0.37}, "C3": {"Vzz_1e21_V_per_m2": 2.85, "asymmetry": 0.05}, "C4": {"Vzz_1e21_V_per_m2": 1.23, "asymmetry": 0.4}, "C5": {"Vzz_1e21_V_per_m2": -0.85, "asymmetry": 0.75}, "C6": {"Vzz_1e21_V_per_m2": -0.87, "asymmetry": 0.99}, "C7": {"Vzz_1e21_V_per_m2": 3.08, "asymmetry": 0.13}, "C8": {"Vzz_1e21_V_per_m2": -3.83, "asymmetry": 0.97}, "C9": {"Vzz_1e21_V_per_m2": 2.5, "asymmetry": 0.21}, "C10": {"Vzz_1e21_V_per_m2": 1.28, "asymmetry": 0.9}, "C11": {"Vzz_1e21_V_per_m2": -1.15, "asymmetry": 0.7}, "C12": {"Vzz_1e21_V_per_m2": 2.68, "asymmetry": 0.24}, "C13": {"Vzz_1e21_V_per_m2": -3.57, "asymmetry": 0.78}, "C14": {"Vzz_1e21_V_per_m2": -3.29, "asymmetry": 0.65}, "C15": {"Vzz_1e21_V_per_m2": 3.89, "asymmetry": 0.21}, "C16": {"Vzz_1e21_V_per_m2": 4.88, "asymmetry": 0.07}, "H1": {"Vzz_1e21_V_per_m2": 2.7, "asymmetry": 0.02, "isotope": "2H", "quadrupole_coupling_size_MHz": 0.186, "highest_NQR_line_MHz": 0.141}, "H2": {"Vzz_1e21_V_per_m2": 2.74, "asymmetry": 0.07, "isotope": "2H", "quadrupole_coupling_size_MHz": 0.189, "highest_NQR_line_MHz": 0.145}, "H3": {"Vzz_1e21_V_per_m2": 2.86, "asymmetry": 0.07, "isotope": "2H", "quadrupole_coupling_size_MHz": 0.198, "highest_NQR_line_MHz": 0.152}, "H4": {"Vzz_1e21_V_per_m2": 2.63, "asymmetry": 0.0, "isotope": "2H", "quadrupole_coupling_size_MHz": 0.182, "highest_NQR_line_MHz": 0.136}, "H5": {"Vzz_1e21_V_per_m2": 2.73, "asymmetry": 0.07, "isotope": "2H", "quadrupole_coupling_size_MHz": 0.188, "highest_NQR_line_MHz": 0.145}, "H6": {"Vzz_1e21_V_per_m2": 2.66, "asymmetry": 0.03, "isotope": "2H", "quadrupole_coupling_size_MHz": 0.184, "highest_NQR_line_MHz": 0.139}, "H7": {"Vzz_1e21_V_per_m2": 2.87, "asymmetry": 0.07, "isotope": "2H", "quadrupole_coupling_size_MHz": 0.198, "highest_NQR_line_MHz": 0.152}, "H8": {"Vzz_1e21_V_per_m2": 2.64, "asymmetry": 0.04, "isotope": "2H", "quadrupole_coupling_size_MHz": 0.182, "highest_NQR_line_MHz": 0.138}, "H9": {"Vzz_1e21_V_per_m2": 2.72, "asymmetry": 0.02, "isotope": "2H", "quadrupole_coupling_size_MHz": 0.188, "highest_NQR_line_MHz": 0.142}, "H10": {"Vzz_1e21_V_per_m2": 2.66, "asymmetry": 0.02, "isotope": "2H", "quadrupole_coupling_size_MHz": 0.184, "highest_NQR_line_MHz": 0.139}, "H11": {"Vzz_1e21_V_per_m2": 2.7, "asymmetry": 0.03, "isotope": "2H", "quadrupole_coupling_size_MHz": 0.187, "highest_NQR_line_MHz": 0.142}, "H12": {"Vzz_1e21_V_per_m2": 2.7, "asymmetry": 0.04, "isotope": "2H", "quadrupole_coupling_size_MHz": 0.186, "highest_NQR_line_MHz": 0.142}, "H13": {"Vzz_1e21_V_per_m2": 2.72, "asymmetry": 0.04, "isotope": "2H", "quadrupole_coupling_size_MHz": 0.188, "highest_NQR_line_MHz": 0.143}, "H14": {"Vzz_1e21_V_per_m2": 2.87, "asymmetry": 0.07, "isotope": "2H", "quadrupole_coupling_size_MHz": 0.198, "highest_NQR_line_MHz": 0.152}, "H15": {"Vzz_1e21_V_per_m2": 2.71, "asymmetry": 0.1, "isotope": "2H", "quadrupole_coupling_size_MHz": 0.187, "highest_NQR_line_MHz": 0.145}, "H16": {"Vzz_1e21_V_per_m2": 2.76, "asymmetry": 0.09, "isotope": "2H", "quadrupole_coupling_size_MHz": 0.191, "highest_NQR_line_MHz": 0.147}, "H17": {"Vzz_1e21_V_per_m2": 2.73, "asymmetry": 0.03, "isotope": "2H", "quadrupole_coupling_size_MHz": 0.188, "highest_NQR_line_MHz": 0.143}, "H18": {"Vzz_1e21_V_per_m2": 2.82, "asymmetry": 0.09, "isotope": "2H", "quadrupole_coupling_size_MHz": 0.195, "highest_NQR_line_MHz": 0.151}, "O1": {"Vzz_1e21_V_per_m2": -14.3, "asymmetry": 0.07, "isotope": "17O", "quadrupole_coupling_size_MHz": 8.86, "highest_NQR_line_MHz": 2.66}, "O2": {"Vzz_1e21_V_per_m2": 15.3, "asymmetry": 0.38, "isotope": "17O", "quadrupole_coupling_size_MHz": 9.47, "highest_NQR_line_MHz": 2.77}, "O3": {"Vzz_1e21_V_per_m2": -21.7, "asymmetry": 0.71, "isotope": "17O", "quadrupole_coupling_size_MHz": 13.5, "highest_NQR_line_MHz": 3.73}, "O4": {"Vzz_1e21_V_per_m2": -22.3, "asymmetry": 0.67, "isotope": "17O", "quadrupole_coupling_size_MHz": 13.8, "highest_NQR_line_MHz": 3.86}, "N": {"Vzz_1e21_V_per_m2": -2.77, "asymmetry": 0.09, "isotope": "14N", "quadrupole_coupling_size_MHz": 1.37, "highest_NQR_line_MHz": 1.06}, "Br": {"Vzz_1e21_V_per_m2": 72.0, "asymmetry": 0.08, "Vzz_axis": "towards a neighbouring C", "isotope": "79Br", "quadrupole_coupling_size_MHz": 537, "highest_NQR_line_MHz": 269}}}, "structure": {"cell": {"a": 7.819, "b": 5.991, "c": 16.76, "beta": 99.35}, "sites": [["C", "2a", 0.0191, 0, 0.1945], ["C", "2a", 0.025, 0.9605, 0.3433], ["C", "2a", 0.0421, 0.1332, 0.3999], ["C", "2a", 0.0812, 0.5503, 0.8915], ["C", "2a", 0.0926, 0.4823, 0.7377], ["C", "2a", 0.1008, 0.3526, 0.9492], ["C", "2a", 0.1214, 0.7656, 0.3623], ["C", "2a", 0.1396, 0.1961, 0.2121], ["C", "2a", 0.1499, 0.1125, 0.4744], ["C", "2a", 0.1982, 0.1529, 0.9206], ["C", "2a", 0.2226, 0.284, 0.7476], ["C", "2a", 0.2295, 0.7417, 0.4361], ["C", "2a", 0.2418, 0.9157, 0.4912], ["C", "2a", 0.359, 0.2246, 0.8914], ["C", "2a", 0.3698, 0.2954, 0.8166], ["C", "2a", 0.4123, 0.3424, 0.2018], ["H", "2a", 0.0279, 0.7956, 0.0425], ["H", "2a", 0.0124, 0.6803, 0.9192], ["H", "2a", 0.0296, 0.787, 0.6141], ["H", "2a", 0.0965, 0.8481, 0.1932], ["H", "2a", 0.1136, 0.6296, 0.3193], ["H", "2a", 0.1155, 0.0708, 0.8703], ["H", "2a", 0.1602, 0.2472, 0.5181], ["H", "2a", 0.1491, 0.1302, 0.7516], ["H", "2a", 0.1684, 0.4101, 1.0079], ["H", "2a", 0.1652, 0.6387, 0.7375], ["H", "2a", 0.2072, 0.6236, 0.8867], ["H", "2a", 0.2276, 0.031, 0.9691], ["H", "2a", 0.2772, 0.2755, 0.6917], ["H", "2a", 0.3032, 0.59, 0.4502], ["H", "2a", 0.3619, 0.4506, 0.1513], ["H", "2a", 0.4179, 0.4357, 0.258], ["H", "2a", 0.4931, 0.3616, 0.8056], ["H", "2a", 0.4611, 0.7779, 0.8051], ["O", "2a", 0.0924, 0.3822, 0.2274], ["O", "2a", 0.3017, 0.1501, 0.2018], ["O", "2a", 0.3434, 0.7652, 0.0687], ["O", "2a", 0.4939, 0.2422, 0.024], ["N", "2a", 0.486, 0.7461, 0.0475], ["Br", "2a", 0.3885, 0.8771, 0.5928]], "relaxed_in": "r²SCAN+rVV10", "starting_structure": "a measured one from the Crystallography Open Database"}, "ground_state": {"method": "r²SCAN+rVV10", "program": "dft", "energy_above_hull_meV_per_atom": 297, "magnetic_order": "none"}, "notes_on_the_results": {"notes": ["Among the atoms of Br, Vzz lies along 2 different directions.", "By Löwdin's projections, Br's p orbital along the axis of Vzz holds 1.22 electrons, and the two across it 1.95 each on average. These counts move charge from anions to cations, so they compare only between sites with like neighbours, and to about 0.03 electron. In our tests such counts followed large changes of a gradient, but not always those of about 10%.", "Where the asymmetry is near 1, Vzz's sign and axis say little.", "The remaining notes are on the crystal's structure and ground state.", "Its volume ends 7% smaller than in the measured structure from which it began. The calculation leaves out thermal and zero-point expansion."]}, "run_times": {"this_property": ["r²SCAN+rVV10 single point with electric field gradients (80 atoms, 60 k-points): 28 s on 16 vCPUs (AMD EPYC).", "r²SCAN+rVV10 single point (80 atoms, 60 k-points): 83 s on 16 vCPUs (Intel Xeon).", "Together these used 30 vCPU-minutes."]}}